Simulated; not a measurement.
{"material": "P-3m1 Ta₂C(0001) on P-6m2 LiPd(0001)", "family": "joints between two conductors", "design": {"substrate": "LiPd", "film": "Ta2C", "fit": 1}, "method": "One abrupt interface between two stoichiometric slabs in vacuum, at 0 K, with the film strained to the substrate. Indices are on the axes of each space group's standard setting. Each crystal was relaxed beforehand in r²SCAN+rVV10 in VASP. The learned potential PET-MAD ranked its faces and endings, and with D3 chose the arrangement, and but for magnetic metals and some other magnets set the film's thinning and inner displacements and each slab's far face, which DFT holds as they are. r²SCAN+rVV10 in our DFT code (PAW, 480 eV, dipole correction) relaxed up to 6 Å on each side of the interface, and the same atoms of each slab alone, for up to three pairs of endings. The values are those of the pair with the highest work of separation less the cost of its two cuts, which is the potential's less what the bare slabs gain in DFT.", "check_against_measurements": {"summary": "The works were compared with published values for 30 pairs. The 6 pairs of solid elements, whose values rest on estimated surface energies, were 0.27 J/m² off (root mean square), but the 24 of a metal on a carbide, nitride or boride, mostly measured as liquid drops and then raised by 28% (the median by which the solid metals' calculated surface energies exceed their liquids' measured surface tensions), were 1.3 J/m² too high on average, and their differences hardly beat predicting none (1.15 against 1.26 J/m²). The work functions of 41 faces, nearly all of elements, were 0.31 eV off, and 0.11 eV too low on average. Works between other compounds, and the distance, are unchecked. About a fifth of the library was added after this comparison: most of its magnets, ordered alloys and semimetals, every crystal of over 24 atoms, and those with Pr, Nd or a noble gas.", "properties": {"work of separation": {"bar": "missed, with an error in a change of 1.18 J/m², against a bar of 0.45 and 1.44 for predicting no change", "least_change_taken_as_resolved": "1.45 J/m²"}, "contact potential": {"bar": "missed, with an error in a change of 0.41 eV, against a bar of 0.30 and 0.82 for predicting no change", "least_change_taken_as_resolved": "0.45 eV"}}}, "warnings": ["Nothing tests how far the two crystals would react in time, or whether this interface could be grown. Other faces, endings or oxygen contents can give very different values."], "substrate": {"formula": "LiPd", "space_group": "P-6m2", "lattice_lengths_A": [2.76, 2.76, 4.127], "face": "(0001)", "cells_in_the_ending": 1, "outer_planes_before_relaxing": "Pd, Li at 2.1 Å", "on_the_relaxed_bare_face": "each element's outermost atom lies at a depth of 0.0 Å for Pd and 2.0 Å for Li", "bare_work_function_eV": 5.23}, "film": {"formula": "Ta2C", "space_group": "P-3m1", "lattice_lengths_A": [3.103, 3.103, 4.935], "face": "(0001)", "cells_in_the_ending": 1, "outer_planes_before_relaxing": "Ta, C at 1.3 Å, Ta at 2.5 Å", "on_the_relaxed_bare_face": "each element's outermost atom lies at a depth of 0.0 Å for Ta and 1.2 Å for C", "note": "The lattice lengths are the unstrained crystal's, and the bare levels the strained film's.", "bare_work_function_eV": 5.04}, "fit": "7 cells of Ta₂C(0001) on 9 of LiPd(0001), with [41-50] along [11-20], in 59.4 Å² and 117 atoms; the film is strained by +0.9% and +0.9% in the plane and −0.5% along its normal", "values": {"work_of_separation_J_per_m2": 4.35, "shortest_distance_across_A": 2.53, "contact_potential_eV": -0.18}, "standard_errors": {}, "definitions": {"work_of_separation_J_per_m2": "The energy to part the interface into two relaxed slabs, with the film still strained.", "shortest_distance_across_A": "The shortest distance between an atom of the substrate and one of the film.", "contact_potential_eV": "The film's work function less the substrate's, on the bare faces that join."}, "search": ["the learned potential PET-MAD, with D3's dispersion, relaxed 32 placings of 2 pairs of endings, and has a work of separation of 5.00 J/m² for this one", "LiPd ends, before relaxing and in one cell of its face, in Pd, Li at 2.1 Å", "Ta₂C ends, before relaxing and in one cell of its face, in Ta, C at 1.3 Å, Ta at 2.5 Å"], "other_endings": [], "bonding": "shortest distance across 2.53 Å (Ta–Pd, the film's atom first); contacts within 1.17 times their covalent radii and 0.7 Å of both atoms' shortest: Ta–Pd 32.0 per nm² at 2.53–3.14 Å", "structure": {"cell_A": [[8.281, 0.0, 0.0], [-4.14, 7.171, 0.0], [0.0, 0.0, 38.4]], "symbols": "Li Pd Li Pd Li Pd Li Pd Li Pd Li Pd Li Pd Li Pd Li Pd Li Pd Li Pd Li Pd Li Pd Li Pd Li Pd Li Pd Li Pd Li Pd Li Pd Li Pd Li Pd Li Pd Li Pd Li Pd Li Pd Li Pd Li Pd Ta C Ta Ta C Ta Ta C Ta Ta C Ta Ta C Ta Ta C Ta Ta C Ta Ta C Ta Ta C Ta Ta C Ta Ta C Ta Ta C Ta Ta C Ta Ta C Ta Ta C Ta Ta C Ta Ta C Ta Ta C Ta Ta C Ta Ta C Ta Ta C Ta", "substrate_atoms": 54, "positions_from_the_learned_potential_A": [[4.14, 7.16, 6.89], [-0.0, 1.59, 8.8], [-4.14, 7.17, 10.85], [-0.01, 1.6, 12.89], [8.26, 0.01, 14.89], [-0.02, 1.62, 17.11], [6.9, 2.38, 6.89], [-1.38, 3.98, 8.8], [-1.38, 2.39, 10.85], [-1.39, 3.99, 12.87], [-1.37, 2.42, 14.9], [-1.5, 4.07, 16.95], [5.52, 4.77, 6.89], [-2.76, 6.37, 8.8], [-2.76, 4.78, 10.85], [-2.77, 6.39, 12.87], [5.47, 4.83, 14.87], [-2.72, 6.53, 16.97], [-1.38, 7.16, 6.89], [2.76, 1.59, 8.8], [-1.38, 7.17, 10.85], [2.76, 1.61, 12.88], [2.77, 0.03, 14.84], [2.88, 1.64, 17.03], [1.38, 2.38, 6.89], [1.38, 3.98, 8.8], [1.38, 2.39, 10.85], [1.37, 3.98, 12.87], [1.4, 2.35, 14.91], [1.27, 3.94, 16.99], [0.0, 4.77, 6.89], [-0.0, 6.37, 8.8], [0.0, 4.78, 10.85], [-0.0, 6.38, 12.86], [-0.02, 4.75, 14.83], [0.04, 6.35, 16.79], [1.38, 7.16, 6.89], [5.52, 1.59, 8.8], [1.38, 7.17, 10.85], [5.52, 1.6, 12.87], [5.55, 0.02, 14.85], [5.59, 1.54, 17.04], [4.14, 2.38, 6.89], [4.14, 3.98, 8.8], [4.14, 2.39, 10.85], [4.13, 3.99, 12.88], [4.18, 2.41, 14.89], [4.12, 4.02, 17.09], [2.76, 4.77, 6.89], [2.76, 6.37, 8.8], [2.76, 4.78, 10.85], [2.76, 6.37, 12.88], [2.72, 4.75, 14.89], [2.76, 6.3, 17.02], [3.45, 5.86, 31.51], [0.49, 0.06, 30.26], [-3.06, 5.52, 29.04], [3.45, 5.86, 26.62], [0.49, 0.05, 25.38], [-3.06, 5.52, 24.14], [3.44, 5.86, 21.72], [0.48, 0.03, 20.47], [-3.07, 5.48, 19.27], [0.49, 4.83, 31.51], [1.67, 6.2, 30.26], [2.26, 4.5, 29.04], [0.49, 4.83, 26.62], [1.67, 6.2, 25.38], [2.26, 4.49, 24.14], [0.49, 4.83, 21.71], [1.66, 6.21, 20.47], [2.29, 4.51, 19.27], [2.85, 2.79, 31.51], [4.04, 4.15, 30.26], [4.63, 2.45, 29.04], [2.86, 2.78, 26.62], [4.04, 4.15, 25.38], [4.63, 2.44, 24.14], [2.85, 2.78, 21.72], [4.04, 4.15, 20.51], [4.61, 2.44, 19.28], [5.81, 3.81, 31.51], [-1.29, 5.18, 30.26], [-0.7, 3.47, 29.04], [5.81, 3.81, 26.62], [-1.29, 5.17, 25.38], [-0.69, 3.47, 24.14], [5.82, 3.81, 21.72], [-1.28, 5.17, 20.46], [-0.66, 3.44, 19.26], [-0.1, 1.76, 31.51], [1.08, 3.13, 30.26], [1.67, 1.42, 29.04], [-0.1, 1.76, 26.62], [1.08, 3.13, 25.38], [1.67, 1.42, 24.14], [-0.1, 1.76, 21.72], [1.1, 3.13, 20.48], [1.64, 1.4, 19.27], [-1.88, 6.88, 31.51], [3.44, 1.08, 30.26], [-0.1, 6.54, 29.04], [-1.88, 6.88, 26.62], [3.45, 1.08, 25.38], [-0.1, 6.54, 24.14], [-1.88, 6.87, 21.72], [3.44, 1.07, 20.48], [-0.12, 6.55, 19.27], [5.22, 0.74, 31.51], [6.4, 2.11, 30.26], [6.99, 0.4, 29.04], [5.22, 0.74, 26.62], [6.4, 2.1, 25.38], [6.99, 0.39, 24.14], [5.22, 0.74, 21.72], [6.4, 2.11, 20.48], [6.99, 0.42, 19.27]], "relaxed_positions_A": [[4.14, 7.16, 6.89], [-0.0, 1.59, 8.8], [-4.14, 7.17, 10.85], [0.01, 1.59, 12.92], [8.24, 0.02, 15.01], [-0.02, 1.59, 17.21], [6.9, 2.38, 6.89], [-1.38, 3.98, 8.8], [-1.38, 2.39, 10.85], [-1.39, 3.98, 12.9], [-1.36, 2.42, 14.99], [-1.51, 4.05, 17.01], [5.52, 4.77, 6.89], [-2.76, 6.37, 8.8], [-2.76, 4.78, 10.85], [-2.75, 6.38, 12.91], [5.46, 4.87, 14.97], [-2.67, 6.53, 17.04], [-1.38, 7.16, 6.89], [2.76, 1.59, 8.8], [-1.38, 7.17, 10.85], [2.78, 1.6, 12.91], [2.77, 0.05, 14.9], [2.9, 1.65, 17.11], [1.38, 2.38, 6.89], [1.38, 3.98, 8.8], [1.38, 2.39, 10.85], [1.39, 3.97, 12.91], [1.4, 2.34, 15.01], [1.24, 3.92, 17.08], [0.0, 4.77, 6.89], [-0.0, 6.37, 8.8], [0.0, 4.78, 10.85], [0.01, 6.37, 12.89], [-0.04, 4.73, 14.89], [0.04, 6.33, 16.79], [1.38, 7.16, 6.89], [5.52, 1.59, 8.8], [1.38, 7.17, 10.85], [5.54, 1.59, 12.9], [5.56, 0.03, 14.91], [5.58, 1.53, 17.1], [4.14, 2.38, 6.89], [4.14, 3.98, 8.8], [4.14, 2.39, 10.85], [4.15, 3.99, 12.92], [4.2, 2.44, 14.99], [4.1, 4.05, 17.19], [2.76, 4.77, 6.89], [2.76, 6.37, 8.8], [2.76, 4.78, 10.85], [2.77, 6.36, 12.91], [2.69, 4.74, 14.98], [2.73, 6.29, 17.1], [3.45, 5.86, 31.61], [0.49, 0.06, 30.36], [-3.06, 5.52, 29.14], [3.45, 5.86, 26.72], [0.49, 0.05, 25.48], [-3.06, 5.51, 24.24], [3.44, 5.86, 21.8], [0.49, 0.03, 20.56], [-3.07, 5.49, 19.32], [0.49, 4.83, 31.61], [1.67, 6.2, 30.36], [2.26, 4.5, 29.14], [0.49, 4.83, 26.72], [1.67, 6.2, 25.48], [2.26, 4.49, 24.24], [0.5, 4.83, 21.79], [1.66, 6.2, 20.55], [2.3, 4.51, 19.34], [2.86, 2.79, 31.61], [4.04, 4.15, 30.36], [4.63, 2.45, 29.14], [2.86, 2.78, 26.72], [4.04, 4.15, 25.48], [4.63, 2.44, 24.24], [2.86, 2.77, 21.8], [4.04, 4.14, 20.6], [4.62, 2.45, 19.34], [5.81, 3.81, 31.61], [-1.28, 5.18, 30.36], [-0.69, 3.47, 29.14], [5.81, 3.81, 26.72], [-1.28, 5.17, 25.48], [-0.69, 3.47, 24.24], [5.82, 3.8, 21.8], [-1.28, 5.17, 20.54], [-0.66, 3.45, 19.33], [-0.1, 1.76, 31.61], [1.08, 3.13, 30.36], [1.67, 1.42, 29.14], [-0.1, 1.76, 26.72], [1.08, 3.13, 25.48], [1.67, 1.42, 24.24], [-0.1, 1.75, 21.8], [1.1, 3.12, 20.56], [1.65, 1.4, 19.34], [-1.88, 6.88, 31.61], [3.45, 1.08, 30.36], [-0.1, 6.54, 29.14], [-1.87, 6.88, 26.72], [3.45, 1.08, 25.48], [-0.1, 6.54, 24.24], [-1.87, 6.86, 21.79], [3.44, 1.07, 20.57], [-0.11, 6.57, 19.31], [5.22, 0.74, 31.61], [6.4, 2.11, 30.36], [7.0, 0.4, 29.14], [5.22, 0.73, 26.72], [6.41, 2.1, 25.48], [7.0, 0.39, 24.24], [5.22, 0.73, 21.79], [6.4, 2.11, 20.56], [6.99, 0.42, 19.33]], "largest_force_eV_per_A": 0.039}, "run_times": ["structure search with the learned potential PET-MAD and D3 (117 atoms): 126 s on 16 vCPUs (AMD EPYC).", "r²SCAN+rVV10 relaxation of a slab in our DFT code, 3 runs (54 to 117 atoms): 55 to 127 s each on 16 vCPUs (AMD EPYC).", "r²SCAN+rVV10 single point of a slab in our DFT code, 3 runs (54 to 117 atoms): 84 to 759 s each on 16 vCPUs (AMD EPYC, Intel Xeon)."]}